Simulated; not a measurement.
{"formula": "SnTeI6", "space_group": "C2/m", "property": "optical response and colour of a metal", "method": {"name": "r²SCAN+rVV10", "program": "dft", "known_error": "In our tests on 21 metals, its reflectance near 633 nm missed the measured one by 4 percentage points in the median, but by 19 to 28 in copper, TiN and AuAl₂, and in an earlier test by 38 in VN."}, "notes": ["The spectrum is that of independent particles, without local fields or spin–orbit coupling. The free electrons' damping isn't calculated, but taken as 0.1 eV. The transitions between bands are smeared by 0.1 eV, and their lifetimes, which would smooth peaks and dips, are left out.", "Local fields would change ε most for light polarised perpendicular to its layers."], "caution": "Some of these results are doubtful; see the notes after them.", "values": {"unscreened_plasma_energy_of_free_electrons_eV": null, "polarisation_of_plasmon_and_onset": "none, as they are those of the mean ε", "lowest_plasmon_eV": null, "interband_onset_eV": null, "reflectance_percent": {"450 nm": 44, "550 nm": 42, "633 nm": 40, "650 nm": 40}, "permittivity_at_633_nm": {"ε1": 6.4, "ε2": 5.4}, "interband_ε2": {"0.5 eV": 35, "0.75 eV": 16, "1 eV": 4.0, "1.25 eV": 3.7, "1.5 eV": 4.7, "2 eV": 5.4, "3 eV": 12, "5 eV": 4.9}, "colour_CIELAB": {"L*": 71, "a*": -1, "b*": -4, "C*": 4}, "sunlight_absorbed_by_an_opaque_piece_percent": 58, "daylight_through_a_10_nm_film_percent": 44, "width_of_hyperbolic_range_eV": 0.5, "absorption_of_a_small_sphere_in_water_um2_per_um3": {"400 to 700 nm": 25, "700 to 1350 nm": 4.3}, "mean_interband_ε2_from_800_to_2500_nm": 11}, "structure": {"cell": {"a": 7.378, "b": 12.506, "c": 7.424, "beta": 110.31}, "sites": [["Sn", "2a", 0, 0, 0], ["Te", "2d", 0, 0.5, 0.5], ["I", "4i", 0.2308, 0, 0.7632], ["I", "8j", 0.2372, 0.3282, 0.7458]], "relaxed_in": "r²SCAN+rVV10", "starting_structure": "a calculated one from the Alexandria database"}, "ground_state": {"method": "r²SCAN+rVV10", "program": "dft", "energy_above_hull_meV_per_atom": 45, "magnetic_order": "none"}, "notes_on_the_results": {"notes": ["A reflectance is a flat surface's at normal incidence, and the colour is that of its mirror reflection in daylight. They and ε are means over polarisations. The film is free-standing, and the sunlight is AM1.5G. The sphere is far smaller than the wavelength, and a value for a range is a mean over photon energy.", "The crystal is so anisotropic that the film is calculated from the whole tensor of ε, and not from its mean. The film's value is the daylight that passes through flat grains which are much wider than the wavelength, averaged over all their orientations, for unpolarised light that falls face on. A single crystal 10 nm thick would pass 36 to 50%, depending on its orientation. A film whose grains are far smaller than its thickness would pass 46%, by Bruggeman's effective medium. We haven't tested either model of the grains against a measured film, and grains of a size between them can give a value outside both.", "In this method it is a semimetal, whose few free carriers depend on how the Fermi level is smeared. Their plasma energy comes out about 0.8 eV (1.4 at 35° from a, 0.2 at 55° from c and 0.2 along b), which is too rough to count as a value, and the plasmon gets none either.", "Up to 8 eV, the mean ε₂ of the transitions between bands has local peaks of 12 at 3.0 eV and 5.2 at 4.9 eV. It is already over 1 at 0.3 eV, the lowest energy that is looked at, so no onset is given.", "At 633 nm, by axis, ε is −4.8 + 7.9i at 35° from c, 12 + 2.9i along b and 12 + 5.3i at 55° from a. Depending on the polarisation, the reflectance runs from 31 to 55%, a contrast of 24 points.", "Between 0.5 and 5 eV, a small sphere of it in water absorbs with its most prominent peak at 2.95 eV, where its cross-section for each volume is 47 μm² per μm³ and ε is −2.4 + 2.1i for the polarisation that absorbs most. The sphere's plasmon needs ε₁ near −3.5 and a small ε₂.", "From 0.74 eV to 1.24 eV the crystal is hyperbolic: ε₁ is negative for one polarisation and positive for another, and in both larger in size than ε₂. The loss matters least at 1.00 eV, where ε is −24 + 11i at 35° from a and 10 + 0.41i along b. Its lower end is set by the negative ε₁, and just beyond it ε is −51 + 53i at 34° from c. Its upper end is set by the negative ε₁, and just beyond it ε is −8.6 + 8.7i at 34° from a.", "The remaining notes are on the crystal's structure and ground state.", "The ground state's bands, in r²SCAN+rVV10, touch or overlap only slightly, and that functional can close a real gap."]}, "run_times": {"this_property": ["r²SCAN+rVV10 single point with independent-particle optics (8 atoms, 192 k-points, 150 bands, k·p interpolation between the k-points): 89 s on 16 vCPUs (Intel Xeon)."]}}